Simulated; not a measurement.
{"formula": "Ti3Zn2Sn", "space_group": "Cmmm", "property": "electric field gradients and quadrupole couplings", "method": {"name": "r²SCAN", "program": "dft", "known_error": "In our tests on 74 crystals, none a known magnet or with a U, 83 quadrupole couplings lay typically 10% from the measured ones, but small ones can be far off, and in four salts with nearly degenerate d orbitals Fe's Mössbauer splittings were mostly 1.6 to 3 times too large."}, "notes": ["The gradients are for atoms at rest. Vzz is the tensor's principal value of largest size. A coupling is the size of eQVzz/h, for the isotope's tabulated quadrupole moment Q (Stone, IAEA, INDC(NDS)-0833, 2021). A site's number counts its element's sites in the structure's order.", "Spin–orbit coupling is left out, which can move the gradients at and beside Sn. In our tests it moved some heavy elements' by next to nothing, and Bi's in Bi₂Se₃ by over half.", "The gradients are those of the magnetic state, whose order, uneven filling of the orbitals or slight distortion can give a site a gradient or an asymmetry that the structure's symmetry forbids. Where it makes a site's atoms differ, the largest is given. An NQR line leaves out the hyperfine field of that order, which would split it.", "The remaining notes are on the crystal's structure and ground state.", "r²SCAN can give a metal moments that are too large, or that the real one lacks, and can choose the wrong order."], "caution": "Some of these results are doubtful; see the notes after them.", "structure": {"cell": {"a": 4.018, "b": 12.047, "c": 4.154}, "sites": [["Ti", "2a", 0, 0, 0], ["Ti", "4i", 0, 0.3281, 0], ["Zn", "4j", 0, 0.1744, 0.5], ["Sn", "2c", 0.5, 0, 0.5]], "relaxed_in": "r²SCAN", "starting_structure": "a calculated one from the Alexandria database"}, "values": {"sites": {"Ti1": {"Vzz_1e21_V_per_m2": -1.48, "asymmetry": 0.03, "isotope": "49Ti", "quadrupole_coupling_size_MHz": 8.86, "highest_NQR_line_MHz": 1.9}, "Ti2": {"Vzz_1e21_V_per_m2": -0.95, "asymmetry": 0.63, "isotope": "49Ti", "quadrupole_coupling_size_MHz": 5.66, "highest_NQR_line_MHz": 1.16}, "Zn": {"Vzz_1e21_V_per_m2": -6.26, "asymmetry": 0.06, "Vzz_axis": "along c", "isotope": "67Zn", "quadrupole_coupling_size_MHz": 18.5, "highest_NQR_line_MHz": 5.53}, "Sn": {"Vzz_1e21_V_per_m2": -13.0, "asymmetry": 0.26}}}, "ground_state": {"method": "r²SCAN", "program": "dft", "energy_above_hull_meV_per_atom": 40, "magnetic_order": "antiferromagnetic"}, "notes_on_the_results": {"notes": ["At Ti1, Ti2 and Sn, a coarser mesh of k-points may change the gradient by up to a quarter, or by 0.04 × 10²¹ V/m² where it is small."]}, "run_times": {"this_property": ["r²SCAN single point with electric field gradients, 2 runs (12 atoms, spin-polarised): 40 s (432 k-points) and 92 s (960 k-points) on 16 vCPUs (AMD EPYC)."]}}